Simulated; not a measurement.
{"material": "amorphous Al₆₉Y₃₁ oxide", "nominal_atomic_percent": {"Al": 27.6, "O": 60.0, "Y": 12.4}, "how_its_cells_were_made": "The learned potential PET-MAD-S 1.6 cooled 6 melts of about 100 atoms (starting temperature 3200 to 4100 K) at 70 to 89 K/ps, with its pressure corrected to DFT's, to 45% of their starting temperature, and then to 300 K in a few ps. VASP, in r²SCAN+rVV10 without spin, then relaxed each glass's atoms and volume at 0 K. Springs kept the hot anions from pairing. So fast a quench leaves more disorder than a real glass has, and the composition may really crystallise or unmix.", "cell": "Number 1 of 6. One cell's values scatter about the glass's.", "atoms_in_the_cell": {"Al": 28, "O": 60, "Y": 12}, "structure": {"method": "A learned potential's quench, last relaxed in r²SCAN+rVV10 by our DFT code.", "cubic_cell_side_angstrom": 10.618, "positions_angstrom": {"Al": [[6.51, 0.9, 0.51], [8.73, 3.81, 6.11], [5.46, 8.25, 9.58], [10.4, 0.76, 2.97], [3.23, 3.65, 0.02], [3.86, 9.85, 3.67], [8.76, 3.46, 3.42], [8.83, 8.73, 4.19], [7.93, 6.67, 6.26], [9.99, 8.23, 10.58], [3.98, 0.82, 5.83], [8.34, 10.21, 9.74], [6.09, 7.37, 3.79], [0.83, 1.3, 5.93], [8.51, 0.51, 6.43], [0.85, 8.58, 2.59], [2.42, 6.05, 6.18], [4.97, 8.33, 6.5], [4.4, 8.69, 1.43], [4.16, 1.75, 2.21], [0.07, 6.95, 7.86], [7.29, 8.79, 1.49], [4.36, 2.66, 7.67], [10.6, 6.02, 4.13], [10.16, 1.77, 0.03], [5.92, 0.15, 8.49], [0.38, 10.06, 8.23], [8.11, 6.2, 9.41]], "O": [[4.91, 8.51, 3.2], [6.6, 9.94, 10.0], [7.71, 0.39, 8.01], [1.1, 2.92, 6.43], [0.38, 8.49, 7.14], [3.49, 7.38, 6.55], [10.15, 9.63, 3.38], [5.93, 7.89, 0.81], [4.66, 4.59, 0.54], [3.11, 7.45, 1.52], [8.08, 2.15, 5.91], [9.33, 3.72, 7.72], [8.39, 1.29, 10.48], [4.25, 9.62, 5.49], [1.13, 4.85, 3.13], [8.73, 4.44, 2.02], [9.67, 9.32, 9.12], [3.78, 3.31, 3.04], [5.47, 9.12, 7.94], [2.17, 9.19, 3.64], [9.68, 4.36, 4.68], [1.32, 5.67, 7.53], [5.87, 1.65, 9.6], [7.43, 5.02, 6.01], [2.28, 0.4, 6.18], [2.06, 4.89, 0.44], [10.24, 0.36, 6.77], [3.18, 2.06, 0.71], [5.75, 3.72, 7.57], [6.67, 7.02, 8.94], [5.58, 5.75, 3.29], [10.27, 3.47, 10.35], [5.88, 2.1, 1.69], [6.98, 3.35, 3.76], [1.23, 6.77, 5.12], [0.82, 1.48, 4.18], [8.03, 10.09, 5.08], [8.93, 6.75, 0.22], [6.74, 10.42, 1.93], [3.89, 2.66, 5.93], [0.4, 1.02, 1.36], [4.05, 9.27, 10.39], [0.87, 8.87, 0.84], [3.75, 10.5, 1.97], [0.48, 1.13, 9.26], [6.32, 7.46, 5.63], [8.96, 1.74, 3.09], [4.2, 6.97, 9.15], [7.58, 8.06, 3.1], [7.33, 4.63, 9.93], [1.93, 9.57, 8.91], [10.57, 7.06, 2.68], [4.83, 0.97, 7.39], [0.37, 6.98, 9.61], [8.94, 6.53, 7.78], [9.14, 7.2, 5.06], [4.58, 0.92, 4.04], [8.74, 9.29, 0.69], [3.28, 3.44, 8.85], [3.38, 5.09, 5.1]], "Y": [[6.93, 1.07, 3.7], [2.09, 3.35, 4.45], [5.45, 4.23, 5.14], [5.3, 5.24, 9.14], [0.82, 3.62, 8.42], [6.53, 4.34, 1.71], [10.52, 5.27, 1.05], [3.26, 5.51, 2.4], [7.64, 2.8, 8.76], [2.42, 7.62, 10.01], [2.21, 0.13, 0.11], [1.99, 8.84, 5.8]]}}, "density": {"method": "The volume that VASP's r²SCAN+rVV10 gave after the learned potential's quench.", "known_error": "It was 4% from the measured density (root mean square) in 45 oxide glasses and dense films.", "g_per_cm3": 3.86}, "thermal_conductivity": {"method": "Calculated by the harmonic theory of Allen and Feldman, in r²SCAN+rVV10 without spin, by our plane-wave PAW DFT code. That relaxed the cell's atoms again at its volume, to 0.003 eV/Å, and found its force constants by perturbation theory, at 500 eV and Γ. They were interpolated to 4×4×4 wavevectors, with the long-ranged forces of the Born charges. A mode's diffusivity sums its couplings to the others by the heat flux, and we gave that sum's delta function a Gaussian's standard deviation of 1.4 meV, which is four spacings of the lower half of the modes. The modes have Bose–Einstein statistics, and the structure is frozen at every temperature. Anharmonicity, the long free paths of sound waves, any electrons' heat and a film's interfaces are left out.", "known_error": "It usually reads low, and it failed its check on films. For about 55 bulk oxide glasses at room temperature, it gave a median 0.8 of the measured value, and 0.65 to 1.1 for eight in ten. About a quarter of those were measured as diffusivities, which we multiplied by our own heat capacities. For 19 oxide and nitride films the median was 0.8 too, but that range was 0.5 to 1.6, and it predicted the changes between one laboratory's films no better than assuming none. In–Zn and In–Ga–Zn oxides read 0.45 to 0.75, and no oxide of Hf or Zr could be checked. Other temperatures are nearly unchecked, and the cold values can be much lower still, as Si₃N₄'s was at 100 K.", "at_300_k_w_per_m_k": 1.07, "along_x_y_and_z_at_300_k_w_per_m_k": [1.04, 1.0, 1.18], "by_temperature_w_per_m_k": {"100 K": 0.449, "150 K": 0.677, "200 K": 0.852, "250 K": 0.98, "300 K": 1.07, "400 K": 1.19, "500 K": 1.26, "600 K": 1.31}}, "dielectric_response": {"method": "Perturbation theory in r²SCAN+rVV10 by our DFT code, on a shifted 2×2×2 mesh, with the ions' part from the harmonic modes at Γ. One soft mode can dominate that part in a cell.", "known_error": "These weren't themselves checked against measurements. In 356 oxide cells both constants were a median 2% above those of a method in VASP, whose static constant erred by about 25% against measured oxides. That one was 1.6 to 1.8 times too high for five of nine films with much La or Zr, and only 0.4 to 0.6 of the four highest measured constants, those of Nb₂O₅, SrTa₂O₆, LaLuO₃ and a bismuth borate.", "electronic_dielectric_constant": 3.16, "static_dielectric_constant": 11.9, "mean_born_charges_e": {"Al": 2.74, "O": -2.0, "Y": 3.63}}, "run_times": ["r²SCAN+rVV10 relaxation, perturbation theory with a field and Allen–Feldman sums in our DFT code (100 atoms): 411 s on 16 vCPUs (AMD EPYC)."]}